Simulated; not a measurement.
{"formula": "CdCr2SnO6", "space_group": "R3", "property": "relaxed structure and formation energy", "method": {"name": "r²SCAN+U (U = 1 eV on Cr)", "program": "dft", "known_error": "On oxides and halides with a U in our tests, it missed measured formation enthalpies by 0.03 eV per atom and volumes by 1% on average. Its competing phases and elements may have used any of our builds. Put on one zero, their energies agreed within 0.13 meV per atom in nine of ten, but about one magnetic run in fifty ended in another state."}, "notes": ["A learned potential took the relaxation's first steps, and DFT finished it. No distortion of lower symmetry was looked for, except any that an order of spins or orbitals brings, so the crystal may be unstable against one.", "The values with spin–orbit coupling rest on a further run, with no atom moved and the spins started along c. All the others leave it out.", "The hull is built from a list of measured and predicted phases of these elements, in the same method. Most of those were relaxed by a learned potential and then loosely by DFT, which in a few left the potential's cell as it was.", "The energies of the metals with a U, and of O₂, F₂ and Cl₂, each have a shift that is fitted to measured formation enthalpies.", "A label such as Cr1 counts that element's sites, in the structure's order.", "The formation energy is relative to hcp Cd, Cr's fitted energy, grey Sn and O₂'s fitted energy.", "Our list of phases has no other structure of this formula, so none was compared.", "Its gap is called direct or indirect in the zone of the magnetic cell, which is twice as large as the crystal's primitive cell and folds its bands.", "In our tests on oxides, the gap in r²SCAN with a U missed measured ones by 0.5 eV on average, and was about as often too wide as too narrow.", "r²SCAN+U can choose the wrong magnetic order, or give one to a crystal that really has none."], "values": {"formation_energy_eV_per_atom": -1.998, "energy_above_hull_meV_per_atom": 75, "band_gap_eV": 2.42, "gap_is_direct": false, "least_direct_gap_eV": 2.68, "density_g_per_cm3": 6.47, "volume_Å3_per_atom": 11.06, "magnetic_order": "antiferromagnetic", "kind_of_order_is_decided_in_this_method": true, "net_moment_μB_per_formula_unit": 0.0, "formation_energy_with_spin_orbit_eV_per_atom": -1.995, "band_gap_with_spin_orbit_eV": 2.41, "dimensions_of_bonding": 3, "is_polar": true, "nearest_neighbours_Å": {"Cr–O": 1.97, "Sn–O": 2.04, "Cd–O": 2.18}, "neighbours": {"Cd": "6 O (3 at 2.18 and 3 at 2.47 Å) [CdO₆ octahedron, uneven bonds, angles 70 to 114°]", "Cr1": "6 O (3 at 1.97 and 3 at 2.05 Å) [CrO₆ octahedron, angles 83 to 96°]", "Cr2": "6 O (3 at 2.00 and 3 at 2.04 Å) [CrO₆ octahedron, angles 80 to 96°]", "Sn": "6 O (3 at 2.04 and 3 at 2.13 Å) [SnO₆ octahedron, angles 76 to 108°]", "O1": "2 Cr at 2.00 and 2.05 Å, 1 Sn at 2.04 Å and 1 Cd at 2.47 Å", "O2": "2 Cr at 1.97 and 2.04 Å, 1 Sn at 2.13 Å and 1 Cd at 2.18 Å"}, "shortest_distances_of_other_pairs_Å": {"Cr–Sn": 2.86, "Cd–Cr": 3.08, "Cd–Sn": 3.66, "Cr–Cr": 3.78}, "lowest_mixture_of_other_formulas": [{"formula": "CdCr2O4", "space_group": "Fd-3m", "share_of_atoms": 0.7, "formation_energy_eV_per_atom": -2.118, "structure_is_from": "the Materials Project"}, {"formula": "SnO2", "space_group": "P4_2/mnm", "share_of_atoms": 0.3, "formation_energy_eV_per_atom": -1.968, "structure_is_from": "the Materials Project"}], "energy_above_that_mixture_meV_per_atom": 75}, "structure": {"cell": {"a": 5.257, "c": 13.861}, "sites": [["Cd", "3a", 0, 0, 0], ["Cr", "3a", 0, 0, 0.2222], ["Cr", "3a", 0, 0, 0.7259], ["Sn", "3a", 0, 0, 0.5195], ["O", "9b", 0.0342, 0.3422, 0.8], ["O", "9b", 0.0782, 0.7235, 0.2944]], "relaxed_in": "r²SCAN+U (U = 1 eV on Cr)", "before_relaxation": {"source": "a calculated one from the Alexandria database", "space_group": "R3", "cell": {"a": 5.342, "c": 14.128}, "sites": [["Cd", "3a", 0, 0, 0], ["Cr", "3a", 0, 0, 0.2215], ["Cr", "3a", 0, 0, 0.7254], ["Sn", "3a", 0, 0, 0.519], ["O", "9b", 0.0338, 0.3439, 0.7988], ["O", "9b", 0.0764, 0.72, 0.2927]]}}, "notes_on_the_results": {"notes": ["Through its 6 O, Cd shares a face with 1 Cr, edges with 3 Cr, and corners with 3 Cr and 6 Sn. Through its 6 O, Cr1 shares a face with 1 Cd, edges with 3 Sn, and corners with 3 Cd and 6 Cr (Cr–O–Cr 138 to 148°). Through its 6 O, Cr2 shares a face with 1 Sn, edges with 3 Cd, and corners with 6 Cr (Cr–O–Cr 138 to 148°) and 3 Sn. Through its 6 O, Sn shares a face with 1 Cr, edges with 3 Cr, and corners with 6 Cd and 3 Cr.", "Occupations of the d shells' natural orbitals, out of 1 for each spin, with U = 1 eV on Cr: Cr1, majority 0.98 × 3, 0.30 × 2 and minority 0.23 × 2, 0.09 × 2, 0.08; Cr2, majority 0.98 × 3, 0.30 × 2 and minority 0.23 × 2, 0.09 × 3."]}, "run_times": {"relaxation_and_ground_state": ["The learned potential PET-OMat, first guess at the structure, which DFT may not use (10 atoms): 6 s on 4 vCPUs (AMD EPYC).", "r²SCAN+U single point, 11 runs: from 7 s (10 atoms, 4×4×4 k-mesh, light settings) to 32 s (20 atoms, 32 k-points, spin-polarised, light settings) on 4 vCPUs (Intel Xeon), summing to 3.5 min.", "r²SCAN+U single point, 3 runs (spin-polarised): from 12 s (10 atoms, 8×8×8 k-mesh) to 51 s (20 atoms, 256 k-points) on 16 vCPUs (Intel Xeon), summing to 1.7 min.", "r²SCAN+U relaxation, 4 runs (spin-polarised): from 5 s (10 atoms, 98 k-points, 6 steps) to 10 s (20 atoms, 48 k-points, 5 steps) on 16 vCPUs, summing to 30 s.", "r²SCAN+U single point with band energies, 2 runs (20 atoms, 256 k-points, spin-polarised): 13 s (bands at 46 k-points) and 17 s (bands at 10 k-points) on 16 vCPUs.", "r²SCAN+U single point with band energies (20 atoms, 32 k-points, bands at 8 k-points, spin-polarised): 18 s on 4 vCPUs (Intel Xeon).", "r²SCAN+U+SOC single point with band energies (20 atoms, 32 k-points, bands at 8 k-points): 9 s on 16 vCPUs (AMD EPYC).", "Together these used 61 vCPU-minutes."]}}